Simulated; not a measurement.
{"formula": "ZnC8N4H8Cl2", "space_group": "Ccce", "property": "a calculation that gave no result", "of": {"calculation": "the phonons' Boltzmann equation", "settings": {"functional": "r2SCAN", "temperature": 300, "grain": 100}}, "method": {"name": "the phonons' Boltzmann equation, for the crystal as relaxed in r²SCAN+rVV10", "program": "dft"}, "notes": ["The remaining notes are on the crystal's structure and ground state.", "The gap in r²SCAN+rVV10 is typically 20 to 30% too narrow, by our tests."], "structure": {"origin_choice": 2, "cell": {"a": 10.051, "b": 10.456, "c": 10.112}, "sites": [["Zn", "4a", 0, 0.25, 0.25], ["C", "16i", 0.1456, 0.171, 0.5069], ["C", "16i", 0.2423, 0.1724, 0.6047], ["N", "16i", 0.1536, 0.2487, 0.4026], ["H", "16i", 0.0616, 0.1065, 0.5127], ["H", "16i", 0.2354, 0.1096, 0.6895], ["Cl", "8f", 0, 0.0182, 0.25]], "relaxed_in": "r²SCAN+rVV10", "starting_structure": "a measured one from the Crystallography Open Database"}, "ground_state": {"method": "r²SCAN+rVV10", "program": "dft", "energy_above_hull_meV_per_atom": 248, "magnetic_order": "none"}, "notes_on_the_results": {"notes": ["It stopped with an error."]}, "run_times": {"this_calculation": ["Drawing of randomly displaced supercells: 5 s on 4 vCPUs (AMD EPYC).", "r²SCAN+rVV10 single point, 40 runs: from 7 s (138 atoms, 2 k-points) to 35 s (230 atoms, 6 k-points) on 16 vCPUs, summing to 9.4 min.", "r²SCAN DFPT permittivity and Born charges with their ground state (46 atoms, 32 k-points, further k-points of its own for the field's response): 26 s on 16 vCPUs (AMD EPYC).", "phono3py and FourPhonon, phonon Boltzmann transport with three-phonon scattering and randomly sampled four-phonon processes, after a fit of force constants to given forces, unfinished (46 atoms): 2 s on 16 vCPUs (AMD EPYC).", "Together these used 2.6 vCPU-hours."]}}